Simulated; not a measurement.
{"molecule": "ScH(NMe2)2", "what": "The cross section and rate for the ionisation of bis(dimethylamido)hydridoscandium by electrons, with its polarisability, in the gas", "formula": "C4H13N2Sc", "ligands": {"NMe2": "dimethylamido"}, "about": "Each species is calculated as one molecule in vacuum, in its lowest form found. Molecules are chosen to fill series, and some have never been made.", "series": ["The ions of MH(NMe2)2, in the gas", "The ions of Sc(NMe2)2X, in the gas", "The ions of ScHX2, in the gas", "The ions of ScH₃₋ₙ(NMe2)ₙ, in the gas"], "method": {"structure": "The lowest form found of the neutral, a singlet, from starts that the learned potential OrbMol-v2 proposed. It was relaxed in ωB97X-D3(BJ), in PySCF.", "cross_section": "The binary-encounter-Bethe (BEB) model of Kim and Rudd (Phys. Rev. A 50, 3954), a formula with no fitted constant, on the binding and kinetic energies of Hartree–Fock orbitals from PySCF 2.15.1. Those are in def2-TZVP. The level with the largest share (65%) of the orbital that ωB97X-D3(BJ)'s ion lacks is moved to ωB97M-V's vertical ionisation energy, as is any that lies above that, and the others keep Hartree–Fock's energies, which are often too deep. The rates depend strongly on those levels, so they're rougher than the peak. It's the total over all the ions that a collision gives, but leaves out excitation followed by autoionisation. Orbitals of like energies are listed together. Atoms beyond Ne have that basis uncontracted, and SBKJC core potentials, after Huo and Kim (Chem. Phys. Lett. 319, 576). Ionisation from those cores is left out.", "on_G₀W₀'s_levels": "The same sum, on ωB97X-D3(BJ)'s orbitals in that basis, with their binding energies from PySCF's G₀W₀ (density-fitted, by analytic continuation), and with no level moved. Each estimates a band of the photoelectron spectrum, without spin–orbit coupling, though beyond about 20 eV a real band often breaks up into satellites. Levels that DFT puts deeper than 40 eV only keep DFT's energies, and are marked so. A level's make-up is Löwdin's, in the free atoms' orbitals.", "dipole_and_polarisability": "ωB97M-V without its VV10 term, in PySCF, with all electrons in x2c-TZVPPall and diffuse functions. The polarisability is the electronic part alone, from the dipole in small static fields."}, "checks_against_measurements": ["On 1 measured peak cross section of a transition metal's compound, BEB on Hartree–Fock's levels is off by 0.30 Å² (2.0%), but that is too few to judge. BEB on G₀W₀'s levels is off by 9.7%.", "The rates, and the cross sections away from the peak, aren't checked.", "On 23 measured first photoelectron bands of transition metals' compounds (mostly closed shells), G₀W₀ is off by a mean of 0.25 eV (2.6%) and at most 0.7 eV, which passes the limit of 5% that was set beforehand. Their deeper levels aren't checked.", "On 16 measured polarisabilities (of hydrides, halides, three metallocenes and OsO4), ωB97M-V is off by a mean of 0.31 Å³ (3.6%), which passes the limit of 6% that was set beforehand, as do its trends. It had no case like this one, so this counts as unchecked."], "vertical_ionisation_energy_eV": {"ωB97M-V": 8.0, "PBE0-D3(BJ)": 7.6, "r²SCAN-D4": 7.38, "B2GP-PLYP-D3(BJ)": 8.0, "CCSD(T)": 8.08}, "Hartree–Fock_orbitals_[binding_eV,kinetic_eV,electrons]": [[9.1, 39.1, 2, "moved to the ionisation energy"], [9.2, 40.0, 2], [10.1, 17.4, 2], [12.1, 43.3, 4], [13.6, 34.2, 2], [13.9, 33.2, 2], [14.5, 27.2, 4], [16.1, 33.8, 4], [16.5, 25.8, 4], [16.6, 29.4, 2], [17.1, 27.6, 2], [22.2, 40.0, 4], [25.6, 36.6, 4], [31.6, 47.1, 4], [43.8, 56.7, 6], [71.5, 32.5, 2], [306.0, 436.0, 8], [422.1, 601.9, 4]], "BEB_cross_section_Å²": {"8 eV": 0.000495, "10 eV": 0.508, "12 eV": 1.5, "15 eV": 3.46, "20 eV": 7.64, "30 eV": 13.7, "50 eV": 18.7, "70 eV": 19.8, "100 eV": 19.2, "200 eV": 15.3, "500 eV": 8.98, "1000 eV": 5.45}, "its_peak": {"eV": 74, "Å²": 19.8}, "BEB_rate_coefficient_for_Maxwellian_electrons_m³_per_s": {"kT = 2 eV": {"value": 8e-16, "with_the_methods'_highest_and_lowest_ionisation_energies": [7.7e-16, 1e-15]}, "kT = 3 eV": {"value": 5.2e-15, "with_the_methods'_highest_and_lowest_ionisation_energies": [5.1e-15, 6e-15]}, "kT = 5 eV": {"value": 3e-14, "with_the_methods'_highest_and_lowest_ionisation_energies": [2.9e-14, 3.2e-14]}, "kT = 10 eV": {"value": 1.4e-13, "with_the_methods'_highest_and_lowest_ionisation_energies": [1.4e-13, 1.5e-13]}}, "on_G₀W₀'s_levels": {"G₀W₀_levels_[binding_eV,kinetic_eV,electrons,make-up]": [[8.2, 40.8, 2, "70% N 2p"], [8.4, 42.5, 2, "62% N 2p"], [9.2, 19.7, 2, "67% H 1s"], [10.9, 46.1, 4, "47% N 2p"], [12.8, 34.6, 2, "53% C 2p, 32% H 1s"], [13.1, 33.4, 2, "51% C 2p, 33% H 1s"], [13.8, 27.9, 4, "59% C 2p, 38% H 1s"], [15.0, 35.1, 4, "48% C 2p, 28% N 2p"], [15.3, 26.2, 4, "52% C 2p, 26% H 1s"], [15.3, 29.5, 2, "52% C 2p, 26% H 1s"], [15.8, 27.6, 2, "49% C 2p, 24% H 1s"], [19.7, 41.1, 4, "32% H 1s, 24% C 2p"], [22.7, 37.9, 4, "48% C 2s, 32% H 1s"], [27.0, 47.7, 4, "40% N 2s, 28% C 2s"], [37.9, 56.0, 6, "98% Sc 3p"], [61.0, 32.1, 2, "97% Sc 3s", "DFT's"], [280.0, 435.5, 8, "99% C 1s", "DFT's"], [391.2, 601.4, 4, "100% N 1s", "DFT's"]], "BEB_cross_section_Å²": {"10 eV": 0.744, "12 eV": 2.04, "15 eV": 4.38, "20 eV": 9.3, "30 eV": 16.0, "50 eV": 21.3, "70 eV": 22.3, "100 eV": 21.5, "200 eV": 16.9, "500 eV": 9.9, "1000 eV": 5.99}, "its_peak": {"eV": 72, "Å²": 22.3}, "BEB_rate_coefficient_for_Maxwellian_electrons_m³_per_s": {"kT = 2 eV": 1e-15, "kT = 3 eV": 6.6e-15, "kT = 5 eV": 3.6e-14, "kT = 10 eV": 1.7e-13}, "agreement": "Its first level, at 8.24 eV, is 3% above ωB97M-V's vertical ionisation energy. Its peak is 13% above that on Hartree–Fock's levels, and its rate at kT = 3 eV is 27% above theirs."}, "in_ωB97M-V": {"dipole_moment_D": 1.87, "mean_polarisability_Å³": 16.9}, "atoms_in_ωB97X-D3(BJ)_Å": "Sc 0.000 0.000 0.000; H -1.747 -0.402 0.537; C 2.265 2.093 0.635; N 0.948 1.525 0.818; C 0.163 2.230 1.816; H 2.219 3.150 0.303; H 2.860 2.071 1.570; H 2.827 1.531 -0.128; H -0.837 1.766 1.922; H 0.639 2.208 2.817; H 0.002 3.293 1.549; C 0.043 -2.186 -1.878; N 0.876 -1.105 -1.381; C 2.178 -1.065 -2.006; H -0.944 -2.178 -1.377; H -0.144 -2.105 -2.968; H 0.495 -3.181 -1.693; H 2.109 -0.924 -3.104; H 2.777 -0.232 -1.603; H 2.750 -1.999 -1.834", "run_times": ["ωB97X-D3(BJ) relaxations of a neutral species, with its vibrations, and its single points in four functionals and with spin–orbit coupling, and its ions at that structure, its Hartree–Fock orbitals and its dipole in small fields, in PySCF (20 atoms): 804 s on 8 vCPUs (AMD EPYC).", "ωB97X-D3(BJ) single points of a neutral and its cation, with the neutral's Hartree–Fock orbitals and G0W0 levels, in PySCF (20 atoms): 163 s on 8 vCPUs (AMD EPYC)."]}